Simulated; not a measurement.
{"material": "amorphous Hf₇₅Y₂₀Si₅ oxynitride with 35% N", "family": "amorphous high-κ oxides", "design": {"base": "Hf", "second": "Y", "second_percent": 20, "third": "Si", "third_percent": 5, "fourth": null, "fourth_percent": 0, "nitrogen": 35}, "nominal_atomic_percent": {"Hf": 28.66, "N": 21.63, "O": 40.16, "Si": 1.91, "Y": 7.64}, "method": "One cell of this glass, which learned potentials quenched from the melt and DFT then relaxed. One cell's values scatter about the glass's. Springs kept the hot anions from pairing. So fast a quench leaves more disorder than a real glass has, and the composition may really crystallise or unmix. VASP then calculated the cells in r²SCAN+rVV10 at one k-point, without spin. A cell counts as relaxed if no force is over 0.15 eV/Å. A learned potential proposes how the ions follow a strain or a field, and directions in which it slides are pinned. That can leave one cell's modulus a fifth too high. The moduli are Voigt's averages, an upper bound. Neighbours are counted within 1.32 times the cation's usual distance to its three nearest anions, and their means are over the cations. The mean bond length averages each kind of bond's median. The formation energy is from the elements' crystals and molecules, whose runs had their own cutoff and k-meshes, with no correction. The electrons' responses are plain r²SCAN's. The spectrum is of independent electrons on a finer mesh, with the empty bands raised by HSE06's shift. Tauc's line is fitted where α is 30,000 to 200,000 per cm, and no gap is given where it ends well below the cells' lowest transitions. The index is at 633 nm, from ε∞ in a finite field, with that spectrum's dispersion.", "check_against_measurements": {"summary": "Against measurements on dense films and bulk glasses of oxides and oxynitrides, this method's mean error, and its root-mean-square error in a change, were: density 1% low and 5% (45 cases); Young's modulus 18% low and 21% (29 cases); index 1% high and 3% (34 cases); dielectric constant κ 3% low and 37% (76 cases); Tauc gap 13% low and 23% (31 cases, and 1 with no value). Over amorphous materials of all sorts, they were 1% high and 2% for 50 bond lengths, and 1% high and 13% for 53 coordination numbers. No formation energy or thermal conductivity was compared.", "properties": {"density": {"bar": "met", "least_change_taken_as_resolved": "12%"}, "Young's modulus": {"bar": "missed, with an error in a change of 21% (23% among films), against a bar of 11% and 64% for predicting no change", "least_change_taken_as_resolved": "26%"}, "refractive index": {"bar": "missed, with an error in a change of 4.1% among films, against a bar of 3.5% and 19% for predicting no change", "least_change_taken_as_resolved": "7%"}, "dielectric constant κ": {"bar": "missed, with an error in a change of 37% (45% among films), against a bar of 15% and 90% for predicting no change", "least_change_taken_as_resolved": "57%"}, "Tauc gap": {"bar": "missed, with an error in a change of 23%, against a bar of 9% and 39% for predicting no change", "least_change_taken_as_resolved": "26%"}, "mean bond length": {"bar": "missed, with an error in a change of 2.7% among films, against a bar of 2% and 22% for predicting no change", "least_change_taken_as_resolved": "4%"}, "mean coordination number": {"bar": "missed, with an error in a change of 13% (15% among films), against a bar of 10% and 69% for predicting no change", "least_change_taken_as_resolved": "17%"}}}, "atoms_in_the_cell": {"Hf": 29, "N": 22, "O": 41, "Si": 2, "Y": 8}, "density_g_per_cm3": 8.683, "youngs_modulus_gpa": 168.903, "mean_coordination": 6.077, "mean_bond_length_angstrom": 2.17, "formation_energy_ev_per_atom": -3.01, "bulk_modulus_gpa": 151.195, "shear_modulus_gpa": 64.28, "failures": [], "structure_from_the_learned_potential": {"cubic_cell_side_angstrom": 10.976, "positions_angstrom": {"Hf": [[8.892, 7.267, 6.87], [7.261, 7.955, 10.643], [5.057, 10.539, 10.178], [7.749, 5.054, 1.201], [4.421, 5.558, 1.371], [5.621, 9.394, 5.175], [8.889, 10.043, 4.922], [3.171, 8.641, 7.141], [4.747, 2.194, 4.462], [10.111, 0.01, 10.331], [8.163, 2.066, 4.342], [6.708, 7.636, 2.799], [9.1, 2.973, 8.978], [1.212, 3.335, 9.623], [5.497, 0.778, 7.269], [2.824, 3.157, 6.684], [1.306, 5.828, 1.852], [3.4, 6.039, 9.024], [1.944, 3.103, 3.33], [0.429, 8.013, 4.68], [6.65, 4.155, 6.422], [9.882, 7.969, 1.56], [0.836, 5.908, 7.222], [2.801, 0.939, 1.228], [7.987, 10.01, 8.174], [2.427, 10.812, 4.791], [9.555, 5.141, 4.046], [10.351, 5.756, 10.102], [2.656, 0.537, 8.761]], "N": [[4.332, 10.324, 8.094], [2.936, 4.837, 2.71], [8.857, 6.641, 0.295], [0.696, 4.511, 0.297], [8.594, 0.339, 3.378], [3.081, 10.425, 10.731], [1.069, 1.802, 1.99], [4.224, 2.182, 7.999], [0.416, 10.31, 4.854], [10.277, 6.394, 5.577], [7.142, 8.035, 8.493], [2.426, 10.492, 2.742], [5.442, 1.326, 0.389], [7.182, 6.122, 6.513], [5.884, 9.259, 0.368], [6.258, 6.5, 0.933], [2.621, 1.962, 4.956], [8.677, 3.978, 10.665], [10.569, 4.239, 8.456], [9.395, 9.294, 6.846], [4.65, 3.994, 5.551], [3.884, 2.28, 2.498]], "O": [[10.916, 9.653, 0.82], [10.687, 2.035, 10.132], [7.424, 8.477, 4.645], [5.608, 9.465, 3.143], [0.193, 4.174, 3.201], [4.686, 0.297, 5.27], [8.009, 6.09, 3.072], [9.254, 0.735, 8.547], [9.152, 0.858, 0.882], [4.038, 4.747, 10.509], [3.041, 6.477, 7.003], [6.963, 10.422, 6.329], [9.915, 8.843, 3.485], [2.149, 10.488, 6.911], [1.339, 6.531, 9.177], [9.293, 1.106, 5.74], [5.349, 5.827, 8.387], [8.674, 9.559, 10.086], [0.435, 7.167, 0.468], [4.875, 6.825, 3.252], [7.139, 3.321, 8.195], [1.73, 4.64, 5.693], [1.211, 7.96, 6.565], [1.969, 7.356, 3.567], [10.01, 6.792, 8.359], [2.362, 4.407, 8.284], [8.005, 8.769, 1.672], [8.616, 3.565, 2.719], [1.422, 1.948, 7.778], [2.589, 2.013, 10.323], [3.426, 8.042, 9.092], [3.015, 7.008, 0.937], [10.61, 6.558, 2.83], [3.532, 8.98, 5.038], [6.548, 2.104, 5.624], [5.874, 3.869, 1.308], [5.166, 7.922, 6.594], [0.789, 10.414, 9.171], [8.401, 3.955, 5.317], [6.351, 1.848, 2.985], [6.616, 0.481, 8.914]], "Si": [[6.169, 6.986, 7.559], [5.384, 2.346, 1.721]], "Y": [[3.586, 8.673, 2.443], [10.205, 2.923, 1.252], [5.381, 3.105, 9.701], [1.683, 8.623, 10.358], [10.946, 0.175, 7.001], [3.486, 5.898, 4.808], [7.226, 10.895, 1.652], [10.934, 10.906, 2.679]]}}, "structure_relaxed_by_dft": {"cubic_cell_side_angstrom": 10.973, "positions_angstrom": {"Hf": [[8.884, 7.263, 6.834], [7.231, 7.933, 10.677], [5.053, 10.49, 10.174], [7.748, 5.038, 1.201], [4.414, 5.535, 1.363], [5.607, 9.383, 5.192], [8.87, 10.024, 4.923], [3.165, 8.62, 7.145], [4.744, 2.18, 4.468], [10.094, 0.03, 10.326], [8.155, 2.075, 4.331], [6.715, 7.621, 2.841], [9.103, 2.972, 8.951], [1.222, 3.328, 9.62], [5.528, 0.804, 7.275], [2.826, 3.181, 6.685], [1.313, 5.849, 1.871], [3.359, 6.053, 9.082], [1.958, 3.13, 3.371], [0.43, 7.994, 4.645], [6.649, 4.143, 6.398], [9.861, 7.967, 1.563], [0.833, 5.895, 7.213], [2.806, 0.973, 1.239], [7.981, 10.004, 8.185], [2.467, 10.759, 4.765], [9.568, 5.132, 4.031], [10.347, 5.763, 10.083], [2.656, 0.534, 8.727]], "N": [[4.333, 10.337, 8.086], [2.953, 4.856, 2.726], [8.846, 6.631, 0.299], [0.706, 4.52, 0.278], [8.573, 0.319, 3.386], [3.107, 10.363, 10.802], [1.071, 1.804, 2.036], [4.222, 2.196, 8.005], [0.435, 10.277, 4.823], [10.268, 6.379, 5.569], [7.121, 8.075, 8.536], [2.506, 10.464, 2.712], [5.437, 1.299, 0.394], [7.17, 6.1, 6.593], [5.76, 9.175, 0.445], [6.258, 6.473, 0.956], [2.644, 1.938, 4.972], [8.652, 3.97, 10.636], [10.577, 4.24, 8.438], [9.403, 9.3, 6.856], [4.654, 3.998, 5.533], [3.884, 2.313, 2.507]], "O": [[10.89, 9.65, 0.802], [10.666, 2.05, 10.123], [7.43, 8.422, 4.701], [5.687, 9.505, 3.164], [0.218, 4.196, 3.164], [4.69, 0.286, 5.285], [8.016, 6.085, 3.085], [9.248, 0.725, 8.537], [9.205, 0.862, 0.934], [4.004, 4.687, 10.512], [3.054, 6.463, 7.043], [6.962, 10.41, 6.346], [9.876, 8.828, 3.477], [2.13, 10.464, 6.918], [1.294, 6.552, 9.168], [9.309, 1.128, 5.707], [5.337, 5.903, 8.53], [8.6, 9.609, 10.143], [0.422, 7.165, 0.485], [4.85, 6.899, 3.197], [7.122, 3.286, 8.166], [1.727, 4.642, 5.667], [1.229, 7.918, 6.513], [1.941, 7.332, 3.537], [9.984, 6.783, 8.335], [2.343, 4.428, 8.286], [7.968, 8.748, 1.655], [8.636, 3.563, 2.707], [1.434, 1.954, 7.759], [2.539, 1.954, 10.324], [3.371, 8.069, 9.104], [3.021, 6.958, 0.833], [10.585, 6.557, 2.837], [3.552, 8.961, 5.095], [6.542, 2.085, 5.618], [5.877, 3.852, 1.275], [5.175, 7.913, 6.635], [0.789, 10.44, 9.187], [8.39, 3.963, 5.299], [6.361, 1.866, 2.984], [6.61, 0.476, 8.933]], "Si": [[6.162, 6.989, 7.62], [5.382, 2.334, 1.719]], "Y": [[3.816, 8.828, 2.026], [10.228, 2.928, 1.245], [5.426, 3.134, 9.719], [1.613, 8.625, 10.336], [10.949, 0.176, 6.967], [3.459, 6.001, 4.77], [7.253, 10.892, 1.645], [10.926, 10.896, 2.672]]}}, "run_times": ["melt and quench on the learned potential PET-MAD-S 1.6 (with VASP's single points, to correct its pressure), 6 runs (97 to 102 atoms): 7,906 to 17,870 s each on 4 vCPUs (AMD EPYC).", "r²SCAN+rVV10 relaxation in VASP, 6 runs (97 to 102 atoms): 402 to 1,703 s each on 16 vCPUs (AMD EPYC, Intel Xeon).", "r²SCAN response to a field in VASP, 4 runs (97 to 102 atoms): 1,868 to 3,359 s each on 16 vCPUs (AMD EPYC, Intel Xeon).", "r²SCAN+rVV10 force constants in VASP, 4 runs (97 to 102 atoms): 589 to 887 s each on 16 vCPUs (AMD EPYC, Intel Xeon).", "r²SCAN+rVV10 elastic constants in VASP, 6 runs (97 to 102 atoms): 1,037 to 1,688 s each on 16 vCPUs (AMD EPYC).", "HSE06 levels in VASP, 4 runs (97 to 102 atoms): 201 to 364 s each on 16 vCPUs (AMD EPYC, Intel Xeon).", "r²SCAN optical spectrum in VASP, 4 runs (97 to 102 atoms): 549 to 842 s each on 16 vCPUs (AMD EPYC, Intel Xeon)."]}